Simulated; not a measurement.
{"formula": "Mn2TiAl", "space_group": "Fm-3m", "property": "magnetic ground state among collinear orders", "method": {"name": "r²SCAN", "program": "dft", "known_error": "On metals of V to Ni other than oxides and halides in our tests, it told rightly whether a magnet has a net moment or is an antiferromagnet in 82 of 96, made strong magnets' net moments 14% too large on average, and gave moments to 13 of 22 that have no magnetic order. Its competing phases and elements may have used any of our builds. Put on one zero, their energies agreed within 0.13 meV per atom in nine of ten, but about one magnetic run in fifty ended in another state."}, "notes": ["The moments are spins alone, and a site's is that within a sphere whose radius is about 0.4 of its atom's shortest bond.", "The polarisation is averaged over about 0.1 eV.", "Moments that are too large can reverse the polarisation's sign, as they do in iron.", "In our tests r²SCAN made most magnetic metals' net moments too large, a few by over half. A weak moment can be several times too large, and even a large one may not be real."], "caution": "Some of these results are doubtful; see the notes after them.", "structure": {"cell": {"a": 5.985}, "sites": [["Mn", "8c", 0.25, 0.25, 0.25], ["Ti", "4a", 0, 0, 0], ["Al", "4b", 0.5, 0.5, 0.5]], "relaxed_in": "r²SCAN", "starting_structure": "a calculated one from the Open Quantum Materials Database"}, "values": {"magnetic_order": "ferrimagnetic", "kind_of_order_is_decided_in_this_method": true, "net_moment_μB_per_formula_unit": 3.28, "magnetisation_T": 0.71, "site_moments_μB": {"Mn": 2.39, "Ti": -1.01, "Al": -0.1}, "spin_polarisation_at_fermi_level_percent": 18, "list_of_orders": [{"order": "the ground state's order (spins opposed in all of the Mn–Ti pairs at 2.59 Å and none of the Mn–Mn pairs at 2.99 Å)", "energy_meV_per_magnetic_atom": 0}, {"order": "spins opposed in 3/4 of the Mn–Ti pairs at 2.59 Å and half of the Mn–Mn pairs at 2.99 Å (0.6 μB on Ti)", "energy_meV_per_magnetic_atom": 137}, {"order": "spins opposed in 2/3 of the Mn–Mn pairs at 2.99 Å (no moment on Ti)", "energy_meV_per_magnetic_atom": 163}]}, "ground_state": {"method": "r²SCAN", "program": "dft", "energy_above_hull_meV_per_atom": 0}, "notes_on_the_results": {"notes": ["By their coarse meshes of k-points, the list's energies can be several meV off.", "This is the lowest state found from 14 collinear starts. The list's distances and energies, per Mn, are from rougher runs with fewer k-points, on the structure relaxed from parallel spins. Some spins of a parallel start turned over by themselves, so there is no relaxed parallel state to compare with. The list leaves out further states, from +236 up."]}}